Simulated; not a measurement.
{"formula": "Ta3N5", "space_group": "Cmcm", "property": "the optical frequencies, with the atoms that move in each", "method": {"name": "lattice dynamics at Γ, starting from the crystal as relaxed in AM05", "program": "VASP 6.6.1", "run_in": "AM05", "as_run": ["VASP calculated the vibrations at Γ from displacements in AM05, for the relaxed crystal."], "in_general": "The harmonic frequencies at the zone centre of the primitive cell are calculated in the ground state's own method and magnetic order, for a metal or an insulator. They leave out the longitudinal shift, anharmonicity and the rest of the zone, so they can't show that a crystal is stable. Against 15 or more crystals' measurements, r²SCAN's and HSE06's highest frequency was typically 2 or 3% off, more if soft. Our DFT code gives the force constants, or VASP the forces on displaced atoms, from which our own scripts take them. The scripts impose the crystal's symmetry and the acoustic sum rule, and find the modes."}, "notes": ["VASP calculated the vibrations at Γ from displacements in AM05, for the relaxed crystal."], "values": {"lowest_optical_vibration_at_Γ_in_cm⁻¹": 84, "highest_vibration_at_Γ_without_the_longitudinal_shift_in_cm⁻¹": 884}, "structure": {"cell": {"a": 3.877, "b": 10.211, "c": 10.234}, "sites": [["Ta", "4c", 0, 0.199, 0.25], ["Ta", "8f", 0, 0.1337, 0.5592], ["N", "4c", 0, 0.7642, 0.25], ["N", "8f", 0, 0.047, 0.1198], ["N", "8f", 0, 0.3087, 0.0734]], "relaxed_in": "AM05", "starting_structure": "a measured one from the Crystallography Open Database"}, "notes_on_the_results": {"notes": ["Optical vibrations at Γ in cm⁻¹, each with the element that has the largest share of its kinetic energy: 84 (93% Ta), 86 (95% Ta), 89 (93% Ta), 97 (99% Ta), 105 (97% Ta), 117 (99% Ta), 119 (99% Ta), 123 (97% Ta), 137 (99% Ta), 155 (94% Ta), 167 (91% Ta), 175 (100% N), 181 (97% Ta), 196 (96% Ta), 230 (98% Ta), 239 (96% N), 267 (97% Ta), 270 (95% N), 276 (88% N), 291 (94% N), 325 (91% N), 334 (94% N), 391 (96% N), 397 (96% N), 464 (94% N), 469 (96% N), 497 (98% N), 509 (98% N), 514 (97% N), 517 (100% N), 540 (97% N), 543 (97% N), 550 (97% N), 577 (99% N), 585 (98% N), 600 (99% N), 607 (100% N), 682 (99% N), 683 (96% N), 692 (99% N), 729 (99% N), 773 (99% N), 841 (98% N), 851 (99% N), 884 (100% N). In a polar crystal these are the transverse frequencies.", "Each element's frequency in cm⁻¹, if one of its atoms moved in every primitive cell, all in step, with the other atoms held, as a root mean square over sites and directions: Ta 171 and N 554. That leaves out the forces between an atom and its own copies, the nearest 3.9 Å away, so an atom that moved alone could be far faster. The root mean square of all the frequencies at Γ, with the three acoustic ones as zero, is 450 cm⁻¹."]}, "run_times": {"this_calculation": ["VASP, AM05 forces in one displaced cell for Γ phonons, 18 runs (16 atoms, 108 k-points): 3.2 to 9.2 min each on 16 vCPUs, summing to 1.8 h."]}}